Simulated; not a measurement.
{"formula": "LiTi2O4", "space_group": "P2/m", "property": "sound speeds, the Debye temperature, and rough estimates of the thermal conductivity", "method": {"name": "Christoffel's equation for sound, starting from the crystal as relaxed in r²SCAN+U (U = 1.4 eV on Ti)", "program": "dft", "in_general": "The elastic constants, from strained cells in the ground state's own method, give the speeds and the Debye temperature. Cahill's model gives the conductivity of a glass, and Slack's formula a rough one for the crystal, with no scattering calculated and the anharmonicity guessed from Poisson's ratio. In our test on 51 measured crystals, with r²SCAN's elastic constants, Slack's was typically off by a factor of 2.6, either way. The ground state's own program gives the stresses. Our own scripts fit the elastic constants to them, and apply the published formulas."}, "structure": {"cell": {"a": 5.995, "b": 5.914, "c": 8.471, "beta": 90.29}, "sites": [["Li", "2m", 0.2491, 0, 0.6239], ["Li", "2n", 0.2497, 0.5, 0.8722], ["Ti", "1a", 0, 0, 0], ["Ti", "1d", 0.5, 0, 0], ["Ti", "1f", 0, 0.5, 0.5], ["Ti", "1h", 0.5, 0.5, 0.5], ["Ti", "4o", 0.2513, 0.2472, 0.2508], ["O", "2m", 0.0273, 0, 0.2404], ["O", "2m", 0.4812, 0, 0.2323], ["O", "2n", 0.0264, 0.5, 0.2649], ["O", "2n", 0.4801, 0.5, 0.2679], ["O", "4o", 0.2554, 0.2252, 0.0148], ["O", "4o", 0.2594, 0.2702, 0.4825]], "relaxed_in": "r²SCAN+U (U = 1.4 eV on Ti)", "starting_structure": "a measured one from the Crystallography Open Database"}, "values": {"longitudinal_sound_speed_of_a_polycrystal_in_km/s": null, "shear_sound_speed_of_a_polycrystal_in_km/s": null, "Debye_mean_of_the_sound_speeds_in_km/s": null, "highest_sound_speed_in_any_direction_in_km/s": null, "lowest_sound_speed_in_any_direction_in_km/s": null, "acoustic_impedance_of_a_polycrystal_in_MRayl": null, "Debye_temperature_from_the_elastic_constants_in_K": null, "least_lattice_thermal_conductivity_at_300_K_by_Cahill's_model_in_W/(m_K)": null, "lattice_thermal_conductivity_at_300_K_by_Slack's_formula_in_W/(m_K)": null}, "notes_on_the_results": {"notes": ["Sound, from the elastic constants by the DFT code's r²SCAN+U: not settled. A strained cell lies 4.9 meV per atom lower than it would if its stress were linear in the strain, so the stresses give no reliable elastic constants. That can happen where a strain lets an open shell's orbitals or spins settle into another state, or where the crystal is near an instability."], "on_the_method": {"caveats": ["Its ground state is ferrimagnetic by opposed spins, unequal in size or number, on sites that are all alike in the starting structure."]}}, "run_times": {"this_calculation": ["r²SCAN+U relaxation in a fixed cell for the elastic constants, 9 runs (28 atoms, 486 k-points, spin-polarised): from 9.5 min (7 steps) to 90 min (26 steps) on 16 vCPUs, summing to 6.0 h.", "r²SCAN+U relaxation in a fixed cell for the elastic constants, with its SCF unconverged (28 atoms, 486 k-points, spin-polarised): 24 min on 16 vCPUs (Intel Xeon).", "r²SCAN+U single point for the elastic constants (28 atoms, 486 k-points, spin-polarised): 77 s on 16 vCPUs (AMD EPYC).", "Together these used 103 vCPU-hours."]}}